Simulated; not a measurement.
{"material": "amorphous Ta₉₃W₇ oxide", "family": "optical oxide films and glasses", "design": {"base": "Ta", "second": "W", "second_percent": 7, "third": null, "third_percent": 0, "fourth": null, "fourth_percent": 0}, "nominal_atomic_percent": {"O": 71.71, "Ta": 26.31, "W": 1.98}, "method": "One cell of this glass, which learned potentials quenched from the melt and DFT then relaxed. One cell's values scatter about the glass's. Springs kept the hot anions from pairing. So fast a quench leaves more disorder than a real glass has, and the composition may really crystallise or unmix. VASP then calculated the cells in r²SCAN+rVV10 at one k-point, without spin. A cell counts as relaxed if no force is over 0.15 eV/Å. A learned potential proposes how the ions follow a strain or a field, and directions in which it slides are pinned. That can leave one cell's modulus a fifth too high. The moduli are Voigt's averages, an upper bound. Neighbours are counted within 1.32 times the cation's usual distance to its three nearest anions, and their means are over the cations. The mean bond length averages each kind of bond's median. The formation energy is from the elements' crystals and molecules, whose runs had their own cutoff and k-meshes, with no correction. The electrons' responses are plain r²SCAN's. The spectrum is of independent electrons on a finer mesh, with the empty bands raised by HSE06's shift. Tauc's line is fitted where α is 30,000 to 200,000 per cm, and no gap is given where it ends well below the cells' lowest transitions. The index is at 633 nm, from ε∞ in a finite field, with that spectrum's dispersion.", "check_against_measurements": {"summary": "Against measurements on dense films and bulk glasses of oxides and oxynitrides, this method's mean error, and its root-mean-square error in a change, were: density 1% low and 5% (45 cases); Young's modulus 18% low and 21% (29 cases); index 1% high and 3% (34 cases); dielectric constant κ 3% low and 37% (76 cases); Tauc gap 13% low and 23% (31 cases, and 1 with no value). Over amorphous materials of all sorts, they were 1% high and 2% for 50 bond lengths, and 1% high and 13% for 53 coordination numbers. No formation energy or thermal conductivity was compared.", "properties": {"density": {"bar": "met", "least_change_taken_as_resolved": "12%"}, "Young's modulus": {"bar": "missed, with an error in a change of 21% (23% among films), against a bar of 11% and 64% for predicting no change", "least_change_taken_as_resolved": "26%"}, "refractive index": {"bar": "missed, with an error in a change of 4.1% among films, against a bar of 3.5% and 19% for predicting no change", "least_change_taken_as_resolved": "7%"}, "dielectric constant κ": {"bar": "missed, with an error in a change of 37% (45% among films), against a bar of 15% and 90% for predicting no change", "least_change_taken_as_resolved": "57%"}, "Tauc gap": {"bar": "missed, with an error in a change of 23%, against a bar of 9% and 39% for predicting no change", "least_change_taken_as_resolved": "26%"}, "mean bond length": {"bar": "missed, with an error in a change of 2.7% among films, against a bar of 2% and 22% for predicting no change", "least_change_taken_as_resolved": "4%"}, "mean coordination number": {"bar": "missed, with an error in a change of 13% (15% among films), against a bar of 10% and 69% for predicting no change", "least_change_taken_as_resolved": "17%"}}}, "atoms_in_the_cell": {"O": 71, "Ta": 26, "W": 2}, "density_g_per_cm3": 6.676, "youngs_modulus_gpa": 71.612, "mean_coordination": 5.25, "mean_bond_length_angstrom": 1.924, "formation_energy_ev_per_atom": -2.948, "bulk_modulus_gpa": 41.167, "shear_modulus_gpa": 29.59, "failures": [], "structure_from_the_learned_potential": {"cubic_cell_side_angstrom": 11.585, "positions_angstrom": {"O": [[6.514, 9.622, 5.184], [4.044, 4.962, 1.664], [10.44, 8.396, 5.429], [0.396, 2.764, 7.833], [9.034, 5.273, 2.621], [10.439, 7.373, 0.306], [11.148, 2.136, 1.885], [11.067, 4.728, 1.056], [5.605, 2.867, 5.517], [2.952, 1.804, 6.299], [6.56, 4.733, 0.094], [8.529, 1.495, 5.857], [2.182, 4.367, 6.567], [3.616, 5.664, 10.143], [2.903, 8.588, 9.605], [0.955, 5.154, 9.642], [1.175, 9.679, 5.442], [9.602, 9.341, 9.791], [3.695, 7.807, 5.446], [2.103, 3.154, 1.401], [8.525, 3.151, 0.742], [0.474, 1.942, 10.887], [7.494, 3.019, 9.772], [8.725, 10.518, 4.46], [6.549, 0.865, 3.936], [4.901, 5.847, 6.836], [9.561, 0.692, 8.831], [1.758, 8.91, 3.069], [4.719, 3.306, 11.04], [3.65, 10.777, 4.404], [2.469, 2.997, 9.504], [7.193, 5.258, 8.12], [9.218, 6.166, 9.479], [10.216, 3.734, 9.931], [4.799, 7.277, 0.202], [6.639, 7.152, 1.964], [4.917, 2.806, 8.392], [0.495, 0.906, 5.952], [2.89, 1.108, 11.283], [10.774, 10.192, 7.597], [6.497, 4.334, 3.193], [8.415, 7.651, 3.879], [1.318, 6.722, 5.255], [1.537, 6.891, 0.088], [7.487, 10.603, 9.412], [6.087, 2.185, 1.66], [10.996, 3.511, 5.485], [9.037, 2.88, 3.623], [9.149, 3.563, 7.443], [7.716, 7.632, 6.643], [1.826, 0.098, 2.073], [4.433, 9.663, 7.161], [4.974, 10.256, 10.133], [1.589, 3.177, 4.165], [3.839, 9.827, 1.133], [0.289, 7.667, 9.344], [3.871, 0.564, 8.703], [4.722, 8.816, 3.22], [7.714, 0.832, 0.02], [8.292, 10.404, 6.919], [1.918, 10.734, 8.126], [5.573, 1.152, 10.645], [6.614, 9.779, 0.759], [6.208, 6.532, 4.661], [3.543, 5.179, 4.453], [1.538, 5.611, 2.578], [3.993, 2.642, 3.275], [11.244, 7.428, 2.887], [2.414, 6.711, 7.822], [5.929, 0.365, 6.603], [8.068, 4.887, 5.414]], "Ta": [[5.38, 8.532, 1.438], [2.905, 10.268, 2.678], [9.756, 3.568, 1.969], [8.584, 8.781, 5.275], [8.61, 4.288, 9.031], [0.493, 8.086, 4.445], [7.398, 6.041, 3.249], [9.194, 3.274, 5.511], [6.725, 2.644, 11.521], [10.234, 7.587, 10.094], [3.674, 10.099, 8.802], [1.263, 2.82, 5.998], [3.11, 6.031, 6.185], [6.579, 11.106, 10.937], [5.787, 2.629, 3.482], [0.438, 3.366, 9.556], [4.649, 9.343, 5.209], [1.178, 1.675, 1.028], [4.78, 5.3, 0.038], [2.112, 6.759, 9.699], [0.281, 6.385, 1.374], [4.747, 1.866, 6.85], [6.773, 6.004, 6.444], [7.414, 0.062, 5.363], [0.703, 10.86, 6.763], [2.758, 4.245, 3.056]], "W": [[3.803, 1.947, 10.002], [9.147, 10.665, 8.508]]}}, "structure_relaxed_by_dft": {"cubic_cell_side_angstrom": 11.559, "positions_angstrom": {"O": [[6.513, 9.596, 5.187], [4.062, 4.984, 1.643], [10.42, 8.365, 5.46], [0.363, 2.726, 7.79], [8.996, 5.27, 2.591], [10.421, 7.37, 0.313], [11.134, 2.138, 1.905], [11.059, 4.719, 1.054], [5.63, 2.852, 5.517], [2.963, 1.787, 6.281], [6.591, 4.731, 0.041], [8.505, 1.485, 5.848], [2.189, 4.324, 6.553], [3.589, 5.632, 10.118], [2.884, 8.561, 9.607], [0.951, 5.116, 9.652], [1.231, 9.564, 5.544], [9.582, 9.357, 9.777], [3.654, 7.776, 5.392], [2.114, 3.151, 1.38], [8.536, 3.144, 0.694], [0.471, 1.924, 10.862], [7.469, 2.955, 9.702], [8.711, 10.479, 4.428], [6.53, 0.829, 3.89], [4.876, 5.848, 6.833], [9.519, 0.74, 8.819], [1.71, 8.918, 3.097], [4.714, 3.313, 11.014], [3.6, 10.744, 4.467], [2.452, 2.963, 9.441], [7.135, 5.226, 8.108], [9.147, 6.162, 9.476], [10.175, 3.72, 9.908], [4.863, 7.282, 0.097], [6.557, 7.147, 1.979], [4.93, 2.826, 8.38], [0.532, 0.871, 5.895], [2.896, 1.102, 11.238], [10.765, 10.214, 7.588], [6.432, 4.363, 3.197], [8.408, 7.634, 3.872], [1.297, 6.638, 5.262], [1.54, 6.896, 0.106], [7.441, 10.601, 9.342], [6.118, 2.207, 1.655], [10.966, 3.469, 5.425], [8.94, 2.878, 3.594], [9.138, 3.607, 7.409], [7.71, 7.614, 6.653], [1.873, 0.119, 2.089], [4.405, 9.607, 7.168], [4.954, 10.236, 10.149], [1.601, 3.179, 4.138], [3.755, 9.73, 1.084], [0.263, 7.62, 9.316], [3.938, 0.579, 8.656], [4.693, 8.893, 3.193], [7.743, 0.83, 11.547], [8.294, 10.394, 6.887], [1.915, 10.773, 8.213], [5.563, 1.15, 10.659], [6.616, 9.778, 0.784], [6.174, 6.576, 4.666], [3.558, 5.147, 4.451], [1.561, 5.62, 2.576], [4.003, 2.619, 3.243], [11.199, 7.398, 2.919], [2.396, 6.695, 7.812], [5.905, 0.33, 6.57], [8.038, 4.891, 5.38]], "Ta": [[5.333, 8.549, 1.379], [2.918, 10.222, 2.701], [9.731, 3.559, 1.964], [8.566, 8.761, 5.282], [8.569, 4.282, 9.018], [0.495, 8.042, 4.483], [7.362, 6.05, 3.248], [9.155, 3.258, 5.493], [6.731, 2.651, 11.48], [10.178, 7.581, 10.076], [3.662, 10.074, 8.812], [1.254, 2.784, 5.965], [3.088, 6.005, 6.174], [6.586, 11.087, 10.911], [5.794, 2.626, 3.489], [0.423, 3.333, 9.523], [4.632, 9.309, 5.218], [1.19, 1.658, 1.034], [4.798, 5.314, 0.007], [2.084, 6.741, 9.691], [0.272, 6.388, 1.389], [4.748, 1.842, 6.855], [6.751, 5.992, 6.43], [7.394, 0.04, 5.33], [0.753, 10.832, 6.785], [2.778, 4.243, 3.028]], "W": [[3.819, 1.961, 9.966], [9.126, 10.675, 8.49]]}}, "run_times": ["melt and quench on the learned potential PET-MAD-S 1.6 (with VASP's single points, to correct its pressure), 6 runs (99 atoms): 5,469 to 10,273 s each on 4 vCPUs (AMD EPYC).", "r²SCAN+rVV10 relaxation in VASP, 6 runs (99 atoms): 626 to 1,846 s each on 16 vCPUs (AMD EPYC).", "r²SCAN response to a field in VASP, 4 runs (99 atoms): 2,292 to 5,263 s each on 16 vCPUs (AMD EPYC).", "r²SCAN+rVV10 force constants in VASP, 4 runs (99 atoms): 601 to 1,200 s each on 16 vCPUs (AMD EPYC, Intel Xeon).", "r²SCAN+rVV10 elastic constants in VASP, 6 runs (99 atoms): 913 to 1,977 s each on 16 vCPUs (AMD EPYC, Intel Xeon).", "HSE06 levels in VASP, 4 runs (99 atoms): 262 to 434 s each on 16 vCPUs (AMD EPYC, Intel Xeon).", "r²SCAN optical spectrum in VASP, 4 runs (99 atoms): 695 to 904 s each on 16 vCPUs (AMD EPYC).", "r²SCAN response to a field in VASP (again, by damped steps, as the Born charges had missed their sum rule) (99 atoms): 6,047 s on 16 vCPUs (AMD EPYC)."]}